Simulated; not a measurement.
{"formula": "Rb(O2)3", "space_group": "C2/c", "property": "orbital make-up of the electronic states", "method": {"name": "r²SCAN, with Löwdin's projections of the states", "program": "our DFT code", "known_error": "In our tests on 61 crystals, our DFT code and VASP agreed within 0.05 eV on a centre and 1 point on a share nine times in ten, but another choice of orbitals often changes a share by 10 to 60% of itself, and typically moves a centre by 0.1 eV, or by 0.3 for an early metal's d and 0.7 for a metal's p."}, "notes": ["Our DFT code projects the states on free atoms' orbitals, made orthogonal by Löwdin's method, and our own script averages over energy, so counts and shares are approximate.", "A shell's centre is the mean energy of the middle 80% of its filled states, over all its element's atoms, and its marks are the means around their 10% and 90% points. Its count includes its share of the bonds, so a formally empty shell has one too.", "What a shell has below the lowest energy that is counted, as in the 2s bands of N, O and F, is left out, so its count can be short.", "Energies are from the valence-band top, and states are counted down to −12 eV, or −17 for Rb 4p. A shell may have gaps between its marks, so its centre is a mean and needn't be a level. Weight in a distant band can pull a mark far out, and the centre too.", "The shares of the highest filled and the lowest empty state are means over any states that are degenerate with them. Those within 0.3 eV can differ, since a flatter band nearby can outweigh that state.", "The rest of the states lies in shells that aren't named, such as most elements' outer s, or in no orbital, as between the atoms. Most metals' empty p shells aren't projected on, so their neighbours' counts and shares take in part of that weight.", "These states are calculated without spin–orbit coupling, which would split Rb 4p.", "The remaining notes are on the crystal's structure and ground state.", "Where the moments lie on non-metals, the gap in r²SCAN can be far narrower than a hybrid functional's.", "r²SCAN can choose the wrong magnetic order, or give one to a crystal that really has none."], "caution": "The crystal's structure or ground state is in some doubt; see the notes after the results.", "structure": {"cell": {"a": 8.315, "b": 5.615, "c": 9.908, "beta": 67.71}, "sites": [["Rb", "4e", 0, 0.0824, 0.25], ["O", "8f", 0.1161, 0.2945, 0.9293], ["O", "8f", 0.2374, 0.1823, 0.4551], ["O", "8f", 0.4079, -0.0587, 0.6548]], "relaxed_in": "r²SCAN", "starting_structure": "a calculated one, made by putting other elements into a structure from the Materials Project or the Crystallography Open Database and relaxing it with the learned potential PET-OMat"}, "values": {"filled_shells": {"Rb 4p": {"electrons_per_atom": 6.0, "centre_eV": -11.06, "lower_mark_eV": -11.2, "upper_mark_eV": -10.6}, "O 2p": {"electrons_per_atom": 3.9, "centre_eV": -6.0, "lower_mark_eV": -8.7, "upper_mark_eV": -1.5}}, "shares_within_0.3_eV_of_the_valence_band_top_percent": {"O 2p": 98, "the rest": 2}, "shares_within_0.3_eV_of_the_conduction_band_bottom_percent": {"O 2p": 98, "the rest": 2}, "shares_of_the_highest_filled_state_percent": {"O 2p": 98, "the rest": 2}, "shares_of_the_lowest_empty_state_percent": {"O 2p": 98, "the rest": 2}}, "ground_state": {"method": "r²SCAN", "program": "our DFT code", "energy_above_hull_meV_per_atom": 0, "magnetic_order": "antiferromagnetic"}, "notes_on_the_results": {"notes": ["The highest energy at which Rb 4p holds most of the states is −10.92 eV, and the next band begins 1.90 eV above that.", "The remaining notes are on the crystal's structure and ground state.", "The crystal's relaxation moved far from the starting structure."]}, "run_times": {"this_property": ["Our DFT code, r²SCAN single point with density of states (28 atoms, 80 k-points, 480-point k-mesh for the density of states, spin-polarised): 2.9 min on 16 vCPUs (Intel Xeon)."]}}